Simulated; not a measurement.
{"formula": "Zr3Co2Ir", "space_group": "Cmmm", "property": "magnetocrystalline anisotropy and orbital moments", "method": {"name": "r²SCAN with spin–orbit coupling, in the projected form, by second variation, summed by tetrahedra", "program": "dft", "known_error": "On 20 ferromagnetic metals in our tests, given their measured structures and orders, it had the measured easy direction for 16 and the anisotropy constant within a factor of two for 10, but another order can reverse its sign. r²SCAN has no unique form for spins that can tilt. On 60 random magnets with small cells, in the DFT code but with smearing, older PAW data and coarser k-meshes, the spin–orbit part in its multicollinear form, which we trust less, differed from the projected form's by a median of 21%, and had the other sign for 6. In the projected form, second variation came within 10% of self-consistent runs for 56 of the 58 of those that had both."}, "notes": ["The anisotropy field is 2K/M, the magnetic hardness is √(K/μ₀M²), and the bound on the energy product is for a coercivity as large as that field.", "With so heavy an element, second variation can be a third off a self-consistent result.", "The anisotropy is for 0 K, and includes the dipolar energy. We haven't tested the orbital moments against measurements.", "An element's sites are numbered as they come in the structure.", "The remaining notes are on the crystal's structure and ground state.", "r²SCAN can give a metal moments that are too large, or that the real one lacks, and can choose the wrong order."], "structure": {"cell": {"a": 4.566, "b": 13.727, "c": 3.265}, "sites": [["Zr", "2a", 0, 0, 0], ["Zr", "4i", 0, 0.3302, 0], ["Co", "4j", 0, 0.1661, 0.5], ["Ir", "2c", 0.5, 0, 0.5]], "relaxed_in": "r²SCAN", "starting_structure": "a calculated one from the Alexandria database"}, "values": {"anisotropy_constant_MJ_per_m3": 1.65, "anisotropy_energy_meV_per_magnetic_atom": 0.53, "easy_axis": "c", "hard_axis": "b", "direction_is_clear_of_the_k_point_error": true, "anisotropy_field_T": 13, "magnetic_hardness_parameter": 4.55, "bound_on_the_energy_product_kJ_per_m3": 20, "spin_magnetisation_T": 0.32, "orbital_moments_μB": {"spins along c": {"Zr1": -0.025, "Zr2": -0.02, "Co": 0.057, "Ir": 0.022}, "spins along a": {"Zr1": -0.008, "Zr2": -0.006, "Co": 0.058, "Ir": 0.02}}}, "ground_state": {"method": "r²SCAN", "program": "dft", "energy_above_hull_meV_per_atom": 0, "magnetic_order": "ferromagnetic"}, "notes_on_the_results": {"notes": ["Spin–orbit coupling is added to the collinear state by second variation. In r²SCAN the spin moments within atomic spheres are Zr1 −0.04, Zr2 −0.08, Co 1.64, Ir 0.14 μB.", "The easiest direction is c. Spins along a cost 0.53 meV per magnetic atom more, and along b, the hardest, 0.57. The barrier between the first two is K = 1.65 MJ/m³, to within about 0.08 from the k-points and how they are summed.", "In meV per magnetic atom, the energy along a less that along c is made of +0.51 from spin–orbit coupling in second variation with smearing, +0.01 from removing the smearing and +0.00 from the dipolar fields between the atoms (without a sample's shape). Half the change in each element's spin–orbit energy is Zr −0.02, Co −0.02, Ir +0.60. That splits what two elements cause together equally between them, and would add up to the first part if second order were exact.", "Orbital moments are means over a site's atoms, projected on orthogonalised (Löwdin) atomic orbitals, in second variation, and positive where parallel to the atom's spin.", "The dipolar part is summed over the spin density of the run without spin–orbit coupling. It leaves out each atom's field on itself, taking an atom to be all the points that lie nearest to it.", "In its projected form, r²SCAN sees the spin density only along the direction that is being tested, so a tilt of the spins away from that direction has no exchange field.", "The finest k-mesh has 10,368 points. The directions' energies are summed on it by tetrahedra, which have no smearing but converge more slowly with the k-mesh. The density, the spin and orbital moments and the elements' shares have a Gaussian smearing of 0.1 eV. The PAW data and the cutoff, of 627 eV, are the defaults of the DFT code."]}, "run_times": {"this_property": ["r²SCAN single point (6 atoms, 384 k-points, spin-polarised): 20 s on 4 vCPUs (Intel Xeon).", "NumPy and SciPy, dipolar sum over the spin density: 3 s on 4 vCPUs (Intel Xeon).", "r²SCAN single point with force-theorem magnetic anisotropy, continued from the converged state, 2 runs (6 atoms, 384 k-points, spin-polarised): 3.0 min (3,072-point k-mesh for the non-self-consistent bands) and 6.8 min (10,368-point k-mesh for the non-self-consistent bands) on 4 vCPUs (Intel Xeon).", "Together these used 41 vCPU-minutes."]}}